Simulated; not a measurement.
{"formula": "Sc2SeS2", "space_group": "Immm", "property": "point defect", "of": {"defect": "Sc vacancy"}, "method": {"name": "r²SCAN supercell at one k-point, searched from several starting structures in PBEsol, corrected for its size, and set against HSE06's band edges", "program": "VASP 6.6.1, with our DFT code for the band edges and the permittivity, and pydefect 0.10.1 for the correction", "known_error": "This sort of defect wasn't checked systematically, but donors' levels deeper than 0.1 eV were 0.4 eV from measured ones on average, and anion vacancies' 0.6 eV; formation energies were 0.5 eV off for Schottky and Frenkel pairs, nearly all in halides, and a like calculation of neutral oxygen vacancies was 0.8 eV off."}, "notes": ["Charges from +3 to −3 were calculated, in a supercell of 50 atoms whose images lie 10.9 Å apart. There, at one mean-value k-point, away from Γ, VASP relaxed 48 defect structures with PBEsol, and then, with r²SCAN, the best at each charge that the defect held. A relaxation stops, often at its first step in the second functional, once it is predicted to gain under 4 meV more in the first or 8 meV in the second, and that gain is counted. One that runs out of steps may have up to 50 meV left. The size correction (after Kumagai and Oba) uses a static permittivity of 15 to 22 by axis.", "At a charge of −1 or above, the vacancy's holes can bond the anions around it in many ways. So further starting structures brought those anions together, or moved one towards the empty site. The most promising new structures, if any, were also relaxed in r²SCAN, and count where it finds them clearly lower. A still lower one isn't ruled out.", "The remaining notes are on the crystal's structure and ground state.", "The gap in r²SCAN is typically 20 to 30% too narrow, by our tests."], "caution": "Some of these results are doubtful; see the notes after them.", "structure": {"cell": {"a": 3.765, "b": 5.112, "c": 11.86}, "sites": [["Sc", "4i", 0, 0, 0.1631], ["Se", "2b", 0, 0.5, 0.5], ["S", "4j", 0.5, 0, 0.3098]], "relaxed_in": "r²SCAN", "starting_structure": "a calculated one, made by putting other elements into a structure from the Materials Project or the Crystallography Open Database and relaxing it with the learned potential PET-OMat"}, "values": {"host_band_gap_eV": 2.13, "stable_charges": [3, 1, -3], "further_charges_may_be_stable": true, "transition_levels": [{"charges": "+3/+1", "above_valence_band_eV": 0.32, "below_conduction_band_eV": 1.81}, {"charges": "+1/-3", "above_valence_band_eV": 0.74, "below_conduction_band_eV": 1.39}], "formation_energy_with_fermi_level_at_valence_band_top_eV": {"+3": 1.76, "+1": 2.4, "0": 3.55, "-1": 3.93, "-3": 5.34}, "formation_energy_with_fermi_level_in_mid_gap_eV": 2.15, "growth_for_these_energies": {"favours_the_defect": "most", "chemical_potentials_from_elements_at_0_K_eV": {"Sc": -4.92}, "in_equilibrium_with": ["the phases into which the crystal would decompose, in its place", "elemental Se", "solid Sc₂Se₃ from the Materials Project"]}, "opposite_growth": {"chemical_potentials_from_elements_at_0_K_eV": {"Sc": -2.62}, "in_equilibrium_with": ["the phases into which the crystal would decompose, in its place", "solid Sc₂S₃ from the Materials Project", "solid Sc₃S₄ (structure by analogy)"], "adds_to_formation_energy_eV": 2.31}, "capture_of_a_carrier": {"charge_before": 0, "captures": "hole", "zero_phonon_line_eV": 1.15, "relaxation_energy_eV": 0.96, "mean_phonon_energy_meV": 20, "huang_rhys_factor": 47.2, "classical_barrier_to_nonradiative_capture_eV": 0.01, "emission_peak_if_radiative_eV": null, "emission_width_at_300_K_eV": null}}, "ground_state": {"method": "r²SCAN", "program": "our DFT code", "energy_above_hull_meV_per_atom": 13, "magnetic_order": "none"}, "notes_on_the_results": {"notes": ["Aligned by the mean electrostatic potential, HSE06's valence-band top lies 0.27 eV below r²SCAN's, and its conduction-band bottom 0.28 eV above r²SCAN's, whose gap is 1.59 eV with the supercell's settings. Unless it is said below, a deep level stays put while those edges move, so its depth changes by that edge's shift.", "The level (+3/+1) is where those two charges cross, but the charge +2 may be stable between them, since its electron might trap itself in so polar a crystal, and no distortion that would trap it was calculated. The charge of +1 may not be stable at all, since the state at a charge of +2 may lie lower. The level (+1/−3) takes more than one electron at once (negative U), and there the charge 0 lies 0.42 eV higher, −1 lies 0.06 eV higher and −2 lies 0.02 eV higher with its hole self-trapped (and its self-interaction taken out).", "At a charge of −3, its 4 nearest S (at first 2.57 Å away) move about 0.1 Å outwards, and its 2 nearest Se (at first 2.70 Å away) move about 0.05 Å outwards. At a charge of +1, one Se atom nearby moves 2.2 Å, into the empty site, and then has 2 S at 2.27 to 2.30 Å. At a charge of +3, one Se atom nearby moves 3.0 Å, into the empty site, and then has 4 S at 2.23 to 2.66 Å.", "At a charge of −1 it or the atoms near it can rearrange, but the best such structure that was found misses being stable by 0.06 eV where it comes nearest: its 4 nearest S (at first 2.57 Å away) move by up to 0.3 Å outwards and 0.6 Å inwards, and its 2 nearest Se (at first 2.70 Å away) move about 0.05 Å outwards, and two S have formed a bond of 2.09 Å.", "These energies put the crystal 13 meV per atom above its competing phases of other formulas, which is within the functional's error, so it is taken as level with them, which narrows the chemical potentials' range or fixes them.", "At a charge of 0 the defect can capture a hole from the valence-band top, which frees 1.15 eV. The atoms then move, by 5.1 amu^½ Å in mass-weighted distance, and give 0.96 eV to phonons, so the emission peaks at 0.19 eV. Of that relaxation, 0.13 eV is the correction for the cell's size, mostly for the ions' polarisation beyond it. The motion and its forces are only those within the cell. By the forces that set off that motion, the phonons' mean energy is 20 meV, and so the Huang–Rhys factor is 47. That makes the band 0.33 eV wide at half its height in the cold, and 0.54 eV at 300 K. The two states' parabolas cross 0.01 eV up, which is the classical barrier to capture without light. Any error in HSE06's gap passes into these energies. This capture is at the level (+1/0), 1.15 eV above the valence-band top and 0.97 eV below the conduction-band bottom. That isn't among the levels above, since the state at a charge of 0 misses being stable by 0.42 eV where it comes nearest. In that state, with one unpaired electron and 55% of the atoms' spin on one Se, one Se atom nearby moves 1.8 Å towards the site, and then has 1 S at 2.21 Å. Stiff modes rule the phonons' mean energy, so the Huang–Rhys factor is a lower bound. By these energies so much of what the capture frees goes to phonons that it would hardly give light, so its peak and width are only for information. In our tests in GaN, this method's emission peaks were 0.15 to 0.9 eV too low.", "These further numbers aren't settled. A state at a charge of +2 isn't counted, since this method can't put a further, loosely held hole on the same footing as the trapped first one. If it is counted, then by r²SCAN's own states, at +3, +2, +1, 0, −1, −2 and −3, without the trapped one, the metastable (+3/+2) lies 0.44 eV above the valence-band top.", "With the Fermi level at the valence-band top, the formation energy is 4.62 eV at a charge of −2. By these runs that charge is never stable.", "With the Fermi level less than 0.35 eV below the conduction-band bottom its energy is below zero, so it would form until it had pushed the Fermi level back.", "At a charge of +3 it has in effect become Se on Sc's site beside a vacancy of Se. No barrier to that change was calculated, so a plain vacancy may persist, with other levels. Only the nearest neighbours are listed, so longer bonds may be left out."]}, "run_times": {"this_property": ["Our DFT code, r²SCAN single point (5 atoms, 72 k-points): 5 s on 4 vCPUs (AMD EPYC).", "Our DFT code, HSE06 single point with band energies (5 atoms, 72 k-points, bands at 3 k-points): 80 s on 16 vCPUs (AMD EPYC).", "Our DFT code, r²SCAN single point with band energies (5 atoms, 243 k-points, bands at 4 k-points): 9 s on 4 vCPUs (AMD EPYC).", "Our DFT code, r²SCAN DFPT Γ-point phonons, permittivity and Born charges with their ground state (5 atoms, 144 k-points, further k-points of its own for the field's response): 17 s on 16 vCPUs (AMD EPYC).", "pydefect, finite-size charge corrections, 62 runs: 2 to 5 s each on 4 vCPUs, summing to 2.9 min.", "Its runs, timed or not, include those on the perfect crystal, and any on an element, but not those behind its hull of competing phases."]}}